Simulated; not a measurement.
{"formula": "Y2RuIn3", "space_group": "P6_3/mmc", "property": "electric field gradients and quadrupole couplings", "method": {"name": "r²SCAN", "program": "dft", "known_error": "In our tests on 74 crystals, 83 quadrupole couplings of various elements lay typically 10% from the measured ones, and within 25% four times in five, though small ones can be far off."}, "notes": ["The gradients are for atoms at rest. Vzz is the tensor's principal value of largest size. A coupling is the size of eQVzz/h, for the isotope's tabulated quadrupole moment Q (Stone, IAEA, INDC(NDS)-0833, 2021).", "Spin–orbit coupling is left out, which can move the gradients at and beside In. In our tests it moved some heavy elements' by next to nothing, and Bi's in Bi₂Se₃ by over half."], "caution": "Some of these results are doubtful; see the notes after them.", "structure": {"cell": {"a": 5.823, "c": 9.178}, "sites": [["Y", "4f", "1/3", "2/3", 0.0527], ["Ru", "2a", 0, 0, 0], ["In", "6h", 0.8349, 0.6698, 0.25]], "relaxed_in": "r²SCAN", "starting_structure": "a calculated one from the Alexandria database"}, "values": {"sites": {"Y": {"Vzz_1e21_V_per_m2": 4.7, "asymmetry": 0.0}, "Ru": {"Vzz_1e21_V_per_m2": 1.29, "asymmetry": 0.0, "isotope": "101Ru", "quadrupole_coupling_size_MHz": 14.3, "highest_NQR_line_MHz": 4.3}, "In": {"Vzz_1e21_V_per_m2": -14.1, "asymmetry": 0.04, "Vzz_axis": "along c", "isotope": "115In", "quadrupole_coupling_size_MHz": 264, "highest_NQR_line_MHz": 44.0}}}, "ground_state": {"method": "r²SCAN", "program": "dft", "energy_above_hull_meV_per_atom": 52, "magnetic_order": "none"}, "notes_on_the_results": {"notes": ["By Löwdin's projections, In's p orbital along the axis of Vzz holds 0.95 electrons, and the two across it 0.73 each on average. These counts move charge from anions to cations, so they compare only between sites with like neighbours, and to about 0.03 electron. In our tests such counts followed large changes of a gradient, but not always those of about 10%.", "At Y and Ru, a coarser mesh of k-points may change the gradient by up to a quarter, or by 0.04 × 10²¹ V/m² where it is small."]}, "run_times": {"this_property": ["r²SCAN single point with electric field gradients (12 atoms, 847 k-points): 9 s on 16 vCPUs (AMD EPYC).", "r²SCAN single point with electric field gradients (12 atoms, 486 k-points): 24 s on 4 vCPUs (AMD EPYC).", "r²SCAN single point (12 atoms, 486 k-points): 37 s on 4 vCPUs (AMD EPYC).", "Together these used 6.5 vCPU-minutes."]}}